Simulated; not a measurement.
{"property": "capture of carriers at a defect's level", "host": "SiGe, ordered as zinc blende (the real alloy is random)", "formula": "SiGe", "space_group": "F-43m", "defect": "Sn on a site of Ge next to a vacancy of Ge", "symbol": "Sn_Ge–v_Ge", "level": "(-1/-2)", "series": ["Capture at the levels of Sn_Ge–v_Ge in SiGe, ordered as zinc blende (the real alloy is random)", "Capture at the (-1/-2) level of Sn_Ge in SiGe, ordered as zinc blende (the real alloy is random), alone and with a neighbouring defect", "Capture at the (-1/-2) level of v_Ge in SiGe, ordered as zinc blende (the real alloy is random), alone and with a neighbouring defect"], "method": "Every value is calculated by DFT, and not measured, in our plane-wave PAW DFT code. Each is under its method's name: the screened hybrid HSE06; DD-r²SCAN, which is r²SCAN with a share of 1/ε∞ = 0.081 of unscreened exact exchange; the middle-range hybrid HISS; or plain r²SCAN, whose gap is too narrow. The cell has 216 sites, on r²SCAN's lattice, with a shifted 2×2×2 k-mesh and smooth cutoffs centred on 360 eV (HSE06 and HISS) and 390 eV (DD-r²SCAN and r²SCAN). The defect's runs and the band edges take large frozen cores for Ge. Each charge's start came from a search of many sites, shapes and spins in r²SCAN and HSE06, on an earlier build. HSE06 relaxed those starts. To find two states that a downhill path joins, one charge's structure is then given the other charge and relaxed. Each method relaxed both states at those spins, and followed each along the line through the minima, with closed shells kept unpolarised. Lower electronic states were searched for at both minima's structures, and not at the other points. The points take a looser SCF tolerance than the default, which moved a test's energy by under 0.2 meV. Where the carrier leaves its orbital on the defect, the difference of the two curves is extended as a straight line. Levels have Kumagai and Oba's correction (Phys. Rev. B 89, 195205), and count from that method's own band edges. Cross-sections follow Alkauskas, Yan and Van de Walle (Phys. Rev. B 90, 075202), on each method's anharmonic curves. All take HSE06's electron–phonon coupling with the bands within 26 meV of the edge, uncorrected for the cell's charge, and a point charge's Sommerfeld factor at HSE06's harmonic mean mass. That analysis is by our own code. There is no spin–orbit coupling, dispersion term, vibrational entropy or narrowing of the gap by vibrations.", "lab_check": {"result": "This kind missed most of the marks that were set before it was compared with measurements. Only its levels passed. The figures are HSE06's, mostly for Si, Ge and GaN, and no gate oxide or silicon nitride was checked.", "levels": "Passed in HSE06 and DD-r²SCAN, and missed in the other two. 55 of 57 were found, and missed by 0.13 eV on average (10% of the gap), and by up to 0.67. DD-r²SCAN's missed by 0.13, HISS's by 0.18 and r²SCAN's by 0.28. Differences within a host missed by 0.14 eV, which is 90% of their mean size, though those over 0.2 eV had the right sign in 93% of pairs. The only three in oxides (Ga₂O₃ and ZnO) were all about 0.4 eV too shallow (34 to 71% of their depth). HSE06's gaps of GaN and AlN are 8% too narrow, and the other hybrids' 5 to 16% too wide. Oxides' gaps may be further off.", "relaxation_energies": "Missed. 20 were too large by 0.17 eV on average (53% of the measured mean), as an offset and not a factor, and the other hybrids' were larger still. In GaN about 0.07 eV of that comes from how the measured ones are defined. Changes within a host were good to 28%, and those over 0.1 eV had the right sign in 96% of pairs. Ten phonon energies were 37% too low, largely as they leave out the ions beyond the cell.", "light": "Missed. All 16 energies were too low, by 0.45 eV on average (17%; DD-r²SCAN's missed by 12% and HISS's by 11%) and by up to 1.3 in ZnO, though changes over 0.2 eV within a host all had the right sign. Ten widths in GaN were within 11% on average, but their order was unreliable.", "cross_sections": "Missed badly. 30 of 44 got a value. The 16 that release under three times their relaxation energy were off by a median factor of 10, and by up to 10⁵. The other 14 were off by a median factor of about 6,000, and by up to 10¹⁰ or more, nearly all too low, as were all 7 at attractive centres.", "barriers": "Missed. The cross-sections' own had a value for only 11, which missed by 0.02 eV on average, or as much as their size. Of the 16 classical barriers on the curves, 8 were under 0.1 eV, and the rest were 0.12 to 2.3 eV. So a high barrier or a small cross-section here doesn't show that the real capture is slow."}, "known_error": "A random sample, of 69 levels of 25 defects, was repeated in HSE06 in a cell about twice as large, at one k-point. In gaps over 2 eV the levels moved by 0.3% of the gap on average, the relaxation energies by 1.5% of their mean and the barriers by 5% of theirs. In narrower gaps those were 1.3%, 7% and 27%, the last mostly in a few cases. Cross-sections typically moved under twofold, but at worst by over 10⁵ (in Ge). By the later, fuller set of those repeats, about one in nine distances between the minima, and one in seven Huang–Rhys factors, moved by 10% or more. Searching 26 crossings in all coordinates changed their barriers by about 20% of their mean, and lowered 5 by over 0.1 eV. In a small cell, VASP's HSE06 repeated 172 sums of the two relaxation energies to 0.3% of their mean in the wider gaps, and to 0.5% in the narrower. In one more it ended in another electronic state, and was 55% higher. A barrier that rests on an extended curve is rough. Searching 61 defects again, with three times the random moves, found a lower state at 7 of their 183 stable charges (4%).", "definitions": "Q is the mass-weighted distance along the straight line from the higher charge's minimum (x = 0) to the lower's (x = 1). A charge's relaxation energy is its energy at the other's structure above its own minimum. Its phonon energy is from the cell's curvature along Q about that minimum, and its Huang–Rhys factor counts the phonons in its relaxation. A barrier on the curves is the least classical energy at which the two states meet, with the carrier at its band's edge. Tunnelling or a crossing off the line can make a real activation energy far lower, and a repulsive centre's field adds to it. Marcus's is (released − λ)²/4λ, for the mean relaxation energy λ, where the two are within twofold. A capture is inverted if it releases more than the final charge's relaxation energy. Light's energies are vertical ones, between the level and that band's edge. They're given where they lie in the gap and both charges keep the carrier on the defect, and don't show that it glows. A width is at half height, for a Gaussian. It takes one vibration along the line for all those in the cell, and so is narrower than they would give wherever soft and stiff ones both take part. A cross-section is for direct capture by many phonons alone, into one final structure, and is the coefficient over √(3kT/m), with the density-of-states mass. It leaves out capture through excited or hydrogen-like states, other vibrations, Auger capture and light, so a real one can be far larger. The carrier is taken to be in its band, though many oxides trap holes by themselves. A host's atom between the sites, with an empty site beside it, has sometimes just swung aside by about 1 Å, with its bonds whole. A small v is a vacancy.", "notes_with_values_in_HSE06_unless_they_name_another_method": ["Some of these results are doubtful; see the notes after them."], "band_gap_eV": {"HSE06": 1.09, "DD-r²SCAN": 1.1, "HISS": 1.35, "r²SCAN": 0.77}, "level_above_valence_band_eV": {"HSE06": 0.99, "DD-r²SCAN": 0.95, "HISS": 1.23, "r²SCAN": 0.77}, "distance_between_the_minima_u½Å": {"HSE06": 2.91, "DD-r²SCAN": 2.81, "HISS": 3.01, "r²SCAN": 2.66}, "longest_move_of_an_atom_Å": {"HSE06": 0.17, "DD-r²SCAN": 0.17, "HISS": 0.18, "r²SCAN": 0.16}, "states": [{"charge": -1, "net_spin_μB": 1, "structure_in_HSE06": "One Sn lies 0.38 Å from a 4-fold site of Ge, with 4 Si at 2.56 to 2.69 Å. A 4-fold site of Ge is empty, 3.54 Å from the Sn. Of the host's other atoms, these have drawn together: Si–Si from 3.92 to 2.65 Å.", "relaxation_energy_eV": {"HSE06": 0.17, "DD-r²SCAN": 0.16, "HISS": 0.21, "r²SCAN": 0.13}, "phonon_energy_meV": {"HSE06": 14, "DD-r²SCAN": 14, "HISS": 15, "r²SCAN": 13}, "Huang_Rhys_factor": {"HSE06": 13.0, "DD-r²SCAN": 12.0, "HISS": 14.0, "r²SCAN": 10.0}}, {"charge": -2, "net_spin_μB": 2, "structure_in_HSE06": "One Sn lies on a 4-fold site of Ge, with 4 Si at 2.55 to 2.64 Å. A 4-fold site of Ge is empty, 3.64 Å from the Sn.", "relaxation_energy_eV": {"HSE06": 0.16, "DD-r²SCAN": 0.15, "HISS": 0.19, "r²SCAN": 0.13}, "phonon_energy_meV": {"HSE06": 13, "DD-r²SCAN": 13, "HISS": 13, "r²SCAN": 12}, "Huang_Rhys_factor": {"HSE06": 13.0, "DD-r²SCAN": 12.0, "HISS": 14.0, "r²SCAN": 11.0}}], "electron_capture": {"reaction": "Sn_Ge–v_Ge(-1) + e⁻ → Sn_Ge–v_Ge(-2)", "centre": "repulsive", "energy_released_eV": {"HSE06": 0.1, "DD-r²SCAN": 0.15, "HISS": 0.12, "r²SCAN": 0.01}, "barrier_on_the_curves_eV": {"HSE06": 0.01, "DD-r²SCAN": 0.0, "HISS": 0.01, "r²SCAN": 0.03}, "Marcus's_barrier_eV": {"HSE06": 0.01, "DD-r²SCAN": 0.0, "HISS": 0.01, "r²SCAN": 0.03}, "absorbed_light_that_frees_the_carrier_eV": {"HSE06": 0.27, "DD-r²SCAN": 0.31, "HISS": 0.33, "r²SCAN": 0.14}, "direct_multiphonon_cross_section_at_300_K_cm²": {"HSE06": 4.1e-17, "DD-r²SCAN": 7.3e-17, "HISS": 4.3e-17, "r²SCAN": 6e-18}, "its_range_among_the_hybrids_in_decades": 0.3, "in_HSE06": {"coupling_eV_per_u½Å": 0.0046, "coupling_taken_at": "Sn_Ge–v_Ge(-2)", "Sommerfeld_factor_at_300_K": 0.045, "coefficient_at_300_K_cm³_per_s": 8.3e-10, "cross_section_cm²": {"150 K": 2e-17, "450 K": 5e-17}, "its_activation_energy_near_300_K_eV": 0.02}}, "hole_capture": {"reaction": "Sn_Ge–v_Ge(-2) + h⁺ → Sn_Ge–v_Ge(-1)", "centre": "attractive", "energy_released_eV": {"HSE06": 0.99, "DD-r²SCAN": 0.95, "HISS": 1.23, "r²SCAN": 0.77}, "barrier_rests_on_an_extended_curve_in": "HSE06, DD-r²SCAN, HISS and r²SCAN", "barrier_on_the_curves_eV": {"HSE06": 0.86, "DD-r²SCAN": 0.86, "HISS": "1.0 to over 2.5, by where the extension begins", "r²SCAN": "0.6 to over 2.5, by where the extension begins"}, "Marcus's_barrier_eV": {"HSE06": 1.01, "DD-r²SCAN": 0.99, "HISS": 1.35, "r²SCAN": 0.76}, "emitted_light_eV": {"HSE06": 0.82, "DD-r²SCAN": 0.79, "HISS": 1.02, "r²SCAN": 0.64}, "its_width_at_0_K_eV": {"HSE06": 0.11, "DD-r²SCAN": 0.1, "HISS": 0.13, "r²SCAN": 0.09}, "doubts_on_the_cross_section": "In HSE06 the capture releases over three times its relaxation energy, where one vibration gives far too little, and other routes usually take over. An attractive centre often captures much faster through its hydrogen-like states.", "direct_multiphonon_cross_section_at_300_K_cm²": {"HSE06": "under 1e-24", "DD-r²SCAN": "under 1e-24"}, "in_HSE06": {"coupling_eV_per_u½Å": 0.023, "coupling_taken_at": "Sn_Ge–v_Ge(-2)", "Sommerfeld_factor_at_300_K": 11.0}}, "agreement_between_methods": {"the_level_lies": {"in the gap's upper half": "HSE06, DD-r²SCAN, HISS and r²SCAN"}, "the_lower_barrier_on_the_curves_is": {"the electron's": "HSE06 and DD-r²SCAN"}, "the_electron's_capture_is": {"not inverted": "HSE06, DD-r²SCAN, HISS and r²SCAN"}, "the_hole's_capture_is": {"inverted": "HSE06, DD-r²SCAN, HISS and r²SCAN"}, "range_of_λ_among_the_hybrids_as_percent_of_its_mean": 23}, "atoms_in_HSE06": {"orbital_that_takes_the_carrier": "By Löwdin's projections at x = 0.5 and one k-point, which can make like atoms differ, it has 22% on Si2 (mostly p), 18% on Si1 (mostly s), 8% on Ge1 (mostly p) and 6% on Sn1 (mostly p), and 13% on the half of the atoms that is furthest from the defect.", "bonds_and_near_distances_that_change_most_Å_from_-1_to_-2": ["Si4–Si3 3.319 → 3.126", "Si1–Si2 2.645 → 2.813", "Si4–Si2 3.490 → 3.337", "Si3–Si2 3.490 → 3.337", "Ge1–Si2 2.582 → 2.523", "Ge1–Si8 2.493 → 2.444", "Si1–Sn1 2.692 → 2.644", "Si7–Sn1 2.640 → 2.597", "Si8–Ge2 2.452 → 2.423"], "shortest_distances_between_a_vacancy's_neighbours_Å": ["Si–Si 2.65 → 2.81 (3.92 in the perfect crystal)", "Si–Si 3.32 → 3.13 (3.92 in the perfect crystal)", "Si–Si 3.42 → 3.31 (3.92 in the perfect crystal)", "Si–Si 3.42 → 3.31 (3.92 in the perfect crystal)", "Si–Si 3.49 → 3.34 (3.92 in the perfect crystal)", "Si–Si 3.49 → 3.34 (3.92 in the perfect crystal)"], "columns": "atom | place at x = 0, in Å from the defect's middle | move to x = 1, in Å | moments at x = 0 and 1, in μB", "nearest_atoms": ["Sn1 | -1.25 -1.25 0.02 | -0.07 -0.07 0.04 | 0.00 0.07", "Si1 | 0.38 0.38 1.40 | -0.06 -0.06 -0.08 | 0.03 0.18", "Si2 | 2.25 2.25 1.39 | 0.06 0.06 -0.14 | 0.02 0.23", "Si3 | 2.42 0.07 -1.33 | -0.07 0.07 0.04 | 0.21 0.22", "Si4 | 0.07 2.42 -1.33 | 0.07 -0.07 0.04 | 0.21 0.22", "Si5 | -0.02 -2.92 -1.48 | -0.02 0.00 0.00 | 0.00 0.00", "Si6 | -2.92 -0.02 -1.48 | 0.00 -0.02 0.00 | 0.00 0.00", "Si7 | -2.84 -2.84 1.41 | -0.05 -0.05 0.00 | 0.00 0.04", "Ge1 | 3.79 3.79 0.01 | 0.08 0.08 0.03 | 0.00 0.08", "Si8 | 5.28 5.28 1.35 | 0.06 0.06 -0.01 | 0.00 0.04", "Ge2 | 6.72 6.72 -0.01 | 0.04 0.04 0.00 | 0.00 0.02"]}, "curves_in_HSE06": {"columns": "x | Q in u½Å | the cell's energy in eV above its own minimum, of Sn_Ge–v_Ge(-1) | of Sn_Ge–v_Ge(-2). Brackets mark a point that the curve leaves out, as one charge's electrons are changing their state there or before it, and a dash one that wasn't obtained.", "points": ["-3.34 | -9.72 | 2.632 | –", "-2.53 | -7.37 | 1.424 | –", "-1.72 | -5.01 | 0.621 | (1.066)", "-0.88 | -2.55 | 0.153 | (0.574)", "0.00 | 0.00 | 0.000 | 0.162", "0.25 | 0.73 | 0.011 | 0.091", "0.50 | 1.45 | 0.045 | 0.040", "0.75 | 2.18 | 0.099 | 0.010", "1.00 | 2.91 | 0.172 | 0.000", "1.93 | 5.62 | (0.498) | 0.135", "2.97 | 8.65 | – | 0.580", "4.15 | 12.08 | – | 1.329", "5.41 | 15.75 | – | 2.873"]}, "host_crystal": {"primitive_cell_Å": ["2.7734 -2.7734 0.0000", "-2.7734 0.0000 -2.7734", "2.7734 2.7734 0.0000"], "supercell_matrix": [[3, 6, 3], [3, 0, 3], [3, 0, -3]], "nearest_image_Å": 16.6, "means_over_directions_in_HSE06": {"optical_permittivity": 12.37, "static_permittivity": 12.4}, "masses_of_one_band_and_valley_in_HSE06": {"electron": {"density_of_states": 0.33, "harmonic_mean": 0.26}, "hole": {"density_of_states": 0.46, "harmonic_mean": 0.16}}}, "notes_on_the_results": {"notes_with_values_in_HSE06_unless_they_name_another_method": ["The search for starts, in HSE06 or r²SCAN, met a state well under its own lowest Sn_Ge–v_Ge(-1), at this charge or another, in which the host had rearranged further or another defect had formed. That state wasn't taken as a start.", "The search for starts, in HSE06 or r²SCAN, met a state well under its own lowest Sn_Ge–v_Ge(-2), at this charge or another, in which the host had rearranged further or another defect had formed. That state wasn't taken as a start.", "Sn_Ge–v_Ge(-2) has parallel spins that are shared among several atoms, which a hybrid's single determinant may favour too much.", "At the other charge's structure Sn_Ge–v_Ge(-2) has a lower electronic state than the one whose values are given: by 0.20 eV in HSE06 (net spin 0 μB) and 0.12 eV in r²SCAN (net spin 0 μB).", "In HISS and r²SCAN the range of the hole's barrier includes an extension from a point at which two orbitals seem to mix, which tends to be too high."]}, "run_times": ["HSE06 relaxation and search for lower electronic states in our DFT code, 3 runs (215 atoms): 46 to 77 s each on one H100.", "HSE06 in our DFT code: both charges' relaxations, the points of both curves, and the searches for lower electronic states (215 atoms): 448 s on one H100.", "HSE06 relaxation of the perfect supercell, and band edges in the primitive cell, in our DFT code (216 atoms): 20 s on one H200.", "HSE06 electron–phonon couplings with the band edges in our DFT code (215 atoms): 408 s on one H100.", "DD-r²SCAN in our DFT code: both charges' relaxations, the points of both curves, and the searches for lower electronic states (215 atoms): 681 s on one H100.", "DD-r²SCAN relaxation of the perfect supercell, and band edges in the primitive cell, in our DFT code (216 atoms): 28 s on one H200.", "HISS in our DFT code: both charges' relaxations, the points of both curves, and the searches for lower electronic states (215 atoms): 460 s on one H100.", "HISS relaxation of the perfect supercell, and band edges in the primitive cell, in our DFT code (216 atoms): 24 s on one H200.", "r²SCAN in our DFT code: both charges' relaxations, the points of both curves, and the searches for lower electronic states (215 atoms): 4,862 s on 32 vCPUs (AMD EPYC 9755).", "r²SCAN relaxation of the perfect supercell, and band edges in the primitive cell, in our DFT code (216 atoms): 45 s on 32 vCPUs (AMD EPYC)."]}